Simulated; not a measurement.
{"formula": "Cr4GaGeN2", "space_group": "P-6m2", "property": "a calculation that gave no result", "of": {"calculation": "magnetocrystalline anisotropy", "settings": {"functional": "r2SCAN", "self-consistent": false}}, "method": {"name": "magnetocrystalline anisotropy, for the crystal as relaxed in r²SCAN", "program": "dft"}, "notes": ["The remaining notes are on the crystal's structure and ground state.", "r²SCAN can give a metal moments that are too large, or that the real one lacks, and can choose the wrong order."], "caution": "The crystal's structure or ground state is in some doubt; see the notes after the results.", "structure": {"cell": {"a": 2.921, "c": 12.69}, "sites": [["Cr", "2g", 0, 0, 0.3451], ["Cr", "2h", "1/3", "2/3", 0.1633], ["Ga", "1a", 0, 0, 0], ["Ge", "1d", "1/3", "2/3", 0.5], ["N", "2i", "2/3", "1/3", 0.2503]], "relaxed_in": "r²SCAN", "starting_structure": "a calculated one, made by putting other elements into a structure from the Materials Project or the Crystallography Open Database and relaxing it with the learned potential PET-OMat"}, "ground_state": {"method": "r²SCAN", "program": "dft", "energy_above_hull_meV_per_atom": 65, "magnetic_order": "antiferromagnetic"}, "notes_on_the_results": {"notes": ["The anisotropy is not settled, since the spins' response to spin–orbit coupling comes out unstable. An unstable response may be the method's fault, or the calculated collinear order may be no minimum.", "The remaining notes are on the crystal's structure and ground state.", "In its magnetic order, a distortion strains the crystal by up to 2.7% and shifts atoms by up to 0.09 Å, which is averaged out in the structure that is given."]}, "run_times": {"this_calculation": ["r²SCAN single point with force-theorem magnetic anisotropy, stopped by an error, 3 runs (16 atoms, 294 k-points, spin-polarised): 77 s to 2.2 min each on 16 vCPUs (AMD EPYC), summing to 4.8 min."]}}